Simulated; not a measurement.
{"formula": "Mg2NiPt", "space_group": "Fm-3m", "property": "Bader charges", "method": {"name": "r²SCAN, with Bader's analysis of the density", "program": "our DFT code", "known_error": "In our tests on over 100 crystals, our DFT code's and VASP's mean charges of an element differed by 0.01 e in the median, and by about 0.3 e at most, in perchlorates, where our DFT code's match a calculation with all the electrons."}, "notes": ["A Bader charge is not an oxidation state: in a salt it's usually smaller, and in an alloy it also counts how the atoms share the space.", "Our own script averages the atoms' charges, and gives any maximum of the density on a bond between two like atoms of a non-metal or metalloid to those atoms.", "Electrons between the atoms, as in an electride, count as an atom's unless the density has a maximum there.", "The values leave out spin–orbit coupling.", "The remaining notes are on the crystal's structure and ground state.", "r²SCAN can give a metal moments that are too large, or that the real one lacks, and can choose the wrong order."], "caution": "The crystal's structure or ground state is in some doubt; see the notes after the results.", "structure": {"cell": {"a": 6.171}, "sites": [["Mg", "8c", 0.25, 0.25, 0.25], ["Ni", "4a", 0, 0, 0], ["Pt", "4b", 0.5, 0.5, 0.5]], "relaxed_in": "r²SCAN", "starting_structure": "a calculated one from the Alexandria database"}, "values": {"mean_charges_e": {"Mg": 1.6, "Ni": -0.78, "Pt": -2.42}, "mean_basin_volumes_Å3": {"Mg": 5.2, "Ni": 18.3, "Pt": 30.1}}, "ground_state": {"method": "r²SCAN", "program": "our DFT code", "energy_above_hull_meV_per_atom": 46, "magnetic_order": "antiferromagnetic", "kind_of_order_is_decided_in_this_method": false}, "notes_on_the_results": {"notes": ["The remaining notes are on the crystal's structure and ground state.", "The magnetic order is undecided, since the lowest states are too close to rank with confidence.", "In its magnetic order, a distortion strains the crystal by up to 0.5%, which is averaged out in the structure that is given."]}, "run_times": {"this_property": ["Our DFT code, r²SCAN single point with Bader charges (8 atoms, 2,048 k-points, spin-polarised): 66 s on 16 vCPUs (AMD EPYC)."]}}